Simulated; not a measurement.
{"formula": "Ca9In3O2", "space_group": "C2/m", "property": "phonon spectrum", "method": {"name": "harmonic phonons by finite displacements in r²SCAN", "program": "The DFT code for the forces and phonopy 4.13 for the interpolation, with our own scripts for the force constants and sums", "known_error": "In our tests on crystals that r²SCAN makes magnetic metals, the highest optical frequency at Γ, without any longitudinal shift, was typically 4% from the measured one and at worst 19% (12 crystals), but it gave a stable ferromagnet (hcp Co) a large imaginary mode in two programs."}, "notes": ["The force constants are from frozen waves at 6 distinct wavevectors, on a superlattice that is at least 14 Å across.", "The k-mesh stands for a supercell 37 Å across, and not the 48 or more that we aim at in a metal, to keep within our limits on one calculation's memory and time. The softest waves were calculated again with more k-points.", "In its magnetic state the force constants repeat in a cell 2 times the primitive one, in which modes are counted.", "The electrons are smeared by 0.15 eV, which weakens any anomaly that comes from the Fermi surface.", "The modes are counted in a larger cell than the crystal's primitive one, and each wave holds several of the crystal's own. So Γ, the zone's boundary and a wave that doubles the cell are here the larger cell's, and no frequency counts as the crystal's value at one of those.", "The sums over the modes are given whether or not the crystal survives to each temperature, and leave out anharmonicity, thermal expansion, the electrons' part and the spins' part.", "The forces are those of its calculated ferrimagnetic order at 0 K.", "The k-points can move a metal's low modes far: in our tests a denser mesh raised one by half in one metal, and made a large imaginary one real in another.", "The spectrum is that of this magnetic state, and weak moments that the real metal lacks could hide an instability.", "An instability that the Fermi surface causes between the calculated wavevectors could be missed, as could a weak one to a uniform strain.", "The Debye temperature is that of a Debye spectrum with the same mean frequency, and can lie far from the usual one, which rests on the sound waves.", "Wavevectors q are in the reciprocal axes of the conventional cell.", "The remaining notes are on the crystal's structure and ground state.", "r²SCAN can give a metal moments that are too large, or that the real one lacks, and can choose the wrong order."], "caution": "Some of these results are doubtful; see the notes after them.", "structure": {"cell": {"a": 11.847, "b": 7.118, "c": 8.568, "beta": 93.55}, "sites": [["Ca", "2a", 0, 0, 0], ["Ca", "4e", 0.25, 0.25, 0], ["Ca", "4i", 0.3341, 0, 0.3219], ["Ca", "8j", 0.0915, 0.2379, 0.3236], ["In", "2b", 0, 0.5, 0], ["In", "4i", 0.1645, 0, 0.663], ["O", "4i", 0.1688, 0, 0.1646]], "relaxed_in": "r²SCAN", "starting_structure": "a calculated one from the Alexandria database"}, "values": {"has_imaginary_modes": null, "highest_frequency_cm-1": 389, "dispersion_in_the_larger_cell_cm-1": {"(ζ, 0, 0)": {"ζ = 0": [0, 0, 0, 60, 61, 66, 66, 69, 71, 72, 73, 73, 77, 78, 79, 82, 83, 85, 88, 88, 89, 91, 91, 92, 93, 98, 99, 99, 100, 102, 104, 105, 108, 113, 114, 124, 134, 136, 138, 140, 142, 145, 146, 150, 156, 157, 159, 162, 167, 169, 172, 178, 182, 187, 189, 189, 191, 192, 193, 198, 200, 201, 206, 208, 214, 229, 230, 240, 256, 257, 263, 276, 280, 282, 292, 294, 295, 301, 303, 304, 356, 357, 373, 381], "ζ = 1/2*": [29, 42, 51, 54, 59, 60, 60, 66, 67, 68, 70, 72, 75, 77, 81, 81, 83, 84, 86, 88, 88, 88, 89, 93, 96, 100, 101, 106, 107, 107, 112, 113, 114, 116, 119, 119, 127, 129, 131, 139, 139, 142, 145, 147, 147, 152, 154, 165, 168, 168, 171, 180, 182, 186, 192, 194, 194, 197, 198, 201, 201, 208, 212, 220, 222, 223, 226, 237, 246, 252, 274, 278, 282, 282, 292, 294, 294, 295, 303, 308, 356, 358, 383, 387], "ζ = 1": [17, 21, 31, 48, 49, 52, 53, 60, 62, 66, 74, 74, 75, 77, 79, 82, 84, 85, 85, 89, 89, 89, 100, 101, 104, 104, 104, 105, 105, 108, 110, 115, 115, 122, 133, 134, 136, 137, 138, 140, 140, 142, 143, 143, 146, 148, 149, 153, 159, 163, 166, 166, 167, 191, 196, 198, 199, 202, 203, 207, 208, 209, 209, 211, 216, 216, 230, 236, 252, 252, 266, 281, 282, 283, 289, 293, 293, 299, 300, 311, 355, 359, 382, 385]}, "(0, ζ, 0)": {"ζ = 0": [0, 0, 0, 60, 61, 66, 66, 69, 71, 72, 73, 73, 77, 78, 79, 82, 83, 85, 88, 88, 89, 91, 91, 92, 93, 98, 99, 99, 100, 102, 104, 105, 108, 113, 114, 124, 134, 136, 138, 140, 142, 145, 146, 150, 156, 157, 159, 162, 167, 169, 172, 178, 182, 187, 189, 189, 191, 192, 193, 198, 200, 201, 206, 208, 214, 229, 230, 240, 256, 257, 263, 276, 280, 282, 292, 294, 295, 301, 303, 304, 356, 357, 373, 381], "ζ = 1/2*": [53, 57, 59, 65, 65, 67, 69, 73, 74, 74, 76, 79, 80, 80, 84, 84, 85, 86, 88, 89, 89, 93, 94, 97, 104, 105, 108, 110, 111, 112, 113, 115, 117, 118, 123, 125, 126, 129, 129, 137, 139, 143, 145, 145, 159, 160, 162, 166, 167, 168, 169, 172, 174, 180, 185, 189, 191, 192, 194, 197, 197, 197, 203, 209, 213, 223, 225, 228, 245, 246, 270, 273, 283, 283, 283, 286, 302, 302, 304, 306, 356, 356, 378, 381], "ζ = 1": [17, 21, 31, 48, 49, 52, 53, 60, 62, 66, 74, 74, 75, 77, 79, 82, 84, 85, 85, 89, 89, 89, 100, 101, 104, 104, 104, 105, 105, 108, 110, 115, 115, 122, 133, 134, 136, 137, 138, 140, 140, 142, 143, 143, 146, 148, 149, 153, 159, 163, 166, 166, 167, 191, 196, 198, 199, 202, 203, 207, 208, 209, 209, 211, 216, 216, 230, 236, 252, 252, 266, 281, 282, 283, 289, 293, 293, 299, 300, 311, 355, 359, 382, 385]}, "(0, 0, ζ)": {"ζ = 0": [0, 0, 0, 60, 61, 66, 66, 69, 71, 72, 73, 73, 77, 78, 79, 82, 83, 85, 88, 88, 89, 91, 91, 92, 93, 98, 99, 99, 100, 102, 104, 105, 108, 113, 114, 124, 134, 136, 138, 140, 142, 145, 146, 150, 156, 157, 159, 162, 167, 169, 172, 178, 182, 187, 189, 189, 191, 192, 193, 198, 200, 201, 206, 208, 214, 229, 230, 240, 256, 257, 263, 276, 280, 282, 292, 294, 295, 301, 303, 304, 356, 357, 373, 381], "ζ = 1/4*": [18, 28, 40, 42, 47, 55, 56, 62, 66, 68, 73, 74, 76, 78, 82, 83, 85, 86, 87, 88, 88, 90, 92, 93, 97, 98, 103, 106, 106, 108, 111, 111, 114, 119, 121, 123, 124, 135, 137, 138, 143, 146, 147, 150, 153, 157, 158, 159, 161, 165, 167, 171, 172, 189, 193, 195, 197, 197, 198, 201, 203, 205, 205, 207, 224, 226, 226, 238, 253, 255, 265, 278, 281, 283, 290, 294, 294, 299, 302, 308, 355, 358, 379, 382], "ζ = 1/2": [17, 21, 31, 48, 49, 52, 53, 60, 62, 66, 74, 74, 75, 77, 79, 82, 84, 85, 85, 89, 89, 89, 100, 101, 104, 104, 104, 105, 105, 108, 110, 115, 115, 122, 133, 134, 136, 137, 138, 140, 140, 142, 143, 143, 146, 148, 149, 153, 159, 163, 166, 166, 167, 191, 196, 198, 199, 202, 203, 207, 208, 209, 209, 211, 216, 216, 230, 236, 252, 252, 266, 281, 282, 283, 289, 293, 293, 299, 300, 311, 355, 359, 382, 385]}}, "density_of_states": {"bin_width_cm-1": 20, "percent_of_modes": [0, 1, 4, 11, 13, 11, 8, 8, 7, 9, 6, 3, 2, 3, 6, 3, 0, 2, 1, 2]}, "mean_frequency_cm-1": 162, "mean_frequency_by_element_cm-1": {"Ca": 158, "In": 82, "O": 301}, "debye_temperature_of_the_mean_frequency_K": 311, "widest_gap_cm-1": 43, "branch_groups": [{"branches": 70, "range_cm-1": [0, 257], "kinetic_energy_percent": {"Ca": 72, "In": 26}}, {"branches": 10, "range_cm-1": [263, 311], "kinetic_energy_percent": {"O": 71, "Ca": 29}}, {"branches": 2, "range_cm-1": [354, 359], "kinetic_energy_percent": {"O": 88, "Ca": 12}}, {"branches": 2, "range_cm-1": [373, 389], "kinetic_energy_percent": {"O": 91}}], "zero_point_energy_meV_per_atom": 30.2, "vibrational_free_energy_meV_per_atom": {"50 K": 30, "100 K": 25, "200 K": 4, "298 K": -27, "600 K": -167, "1000 K": -412}, "vibrational_entropy_J_per_K_mol_atoms": {"50 K": 4.3, "100 K": 12.9, "200 K": 26.3, "298 K": 35.4, "600 K": 52.2, "1000 K": 64.9}, "isochoric_heat_capacity_J_per_K_mol_atoms": {"50 K": 8.3, "100 K": 16.3, "200 K": 21.9, "298 K": 23.4, "600 K": 24.5, "1000 K": 24.8}, "isochoric_specific_heat_at_298_K_J_per_g_K": 0.445, "mean_on_site_force_constant_N_per_m": {"Ca": 68, "In": 49, "O": 89}, "rms_displacement_along_one_axis_at_298_K_Å": null, "rms_displacement_along_one_axis_at_0_K_Å": null, "rms_displacement_by_axis_at_298_K_Å": null}, "ground_state": {"method": "r²SCAN", "program": "dft", "energy_above_hull_meV_per_atom": 22, "magnetic_order": "ferrimagnetic", "kind_of_order_is_decided_in_this_method": false}, "notes_on_the_results": {"notes": ["Those differ slightly, which adds to the error of any difference between the runs, and can by itself fail a check.", "The mode of 17 cm⁻¹ at q = (0, 0, 1/2) is within the calculation's noise of zero, and so might be imaginary.", "At Γ the optical modes are at 60, 61, 66, 66, 69, 71, 72, 73, 73, 77, 78, 79, 82, 83, 85, 88, 88, 89, 91, 91, 92, 93, 98, 99, 99, 100, 102, 104, 105, 108, 113, 114, 124, 134, 136, 138, 140, 142, 145, 146, 150, 156, 157, 159, 162, 167, 169, 172, 178, 182, 187, 189, 189, 191, 192, 193, 198, 200, 201, 206, 208, 214, 229, 230, 240, 256, 257, 263, 276, 280, 282, 292, 294, 295, 301, 303, 304, 356, 357, 373 and 381 cm⁻¹.", "On the zone's boundary, where a wave doubles the cell, the lowest mode at each point is 17 cm⁻¹ at q = (0, 0, 1/2), 34 cm⁻¹ at q = (1/2, 0, 1/4), 42 cm⁻¹ at q = (1/2, 0, −1/4), 45 cm⁻¹ at q = (1/2, 1/2, 0) and 61 cm⁻¹ at q = (0, 1/2, 1/4). The softest has 94% of its kinetic energy on Ca. Ca moves furthest.", "A mode at Γ or on the zone's boundary is too soft, beside the calculation's noise, to be sure of its frequency or that it's real, so the displacements are unsettled and may be far off, and the sums at 50 to 200 K are less sure than the rest.", "The dispersion's lines are in the reciprocal axes of the conventional cell, and run from Γ up to the wave that doubles the cell in which modes are counted, so each point also has the modes that are folded onto it. A point with * is interpolated, which is least sure for the lowest branches, and can make a real mode imaginary.", "The remaining notes are on the crystal's structure and ground state.", "The crystal's relaxation began in space group P-3m1 with 14 atoms in the primitive cell, and didn't keep that symmetry."]}, "run_times": {"this_property": ["r²SCAN single point, 82 runs (56 atoms, 32 k-points, spin-polarised): 4.3 to 44 min each on 16 vCPUs, summing to 25 h.", "r²SCAN single point, 165 runs (112 atoms, spin-polarised): from 8.6 min (16 k-points) to 62 min (32 k-points) on 32 vCPUs, summing to 63 h.", "r²SCAN single point, with its SCF unconverged, 2 runs (56 atoms, 64 k-points, spin-polarised): 2.7 to 5.3 h each on 16 vCPUs (Intel Xeon).", "r²SCAN single point (56 atoms, 64 k-points, spin-polarised): 2.5 h on 32 vCPUs (Intel Xeon).", "phonopy, phonon spectrum and thermal properties from given force constants (28 atoms): 2 s on 4 vCPUs (AMD EPYC).", "phonopy, phonon density of states from given force constants (28 atoms): 2 s on 4 vCPUs (AMD EPYC).", "phonopy, phonon dispersion from given force constants (28 atoms): 1 s on 4 vCPUs (AMD EPYC).", "Together these used 2627 vCPU-hours."]}}